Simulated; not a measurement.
{"formula": "NaGaH4", "space_group": "Cmcm", "property": "refractive index and optical absorption", "method": {"name": "r²SCAN by independent particles, moved to HSE06's gap, without excitons, local fields, phonons or spin–orbit coupling", "program": "dft", "known_error": "In our tests on 54 crystals with direct gaps over 1.2 eV, it missed the refractive index measured below the gap by 3% on average, while Abbe numbers were about a quarter too high, and absorption near the edge was often only half the measured."}, "notes": ["Coordinates of k are in the reciprocal axes of the conventional cell.", "The remaining notes are on the crystal's structure and ground state.", "The gap in r²SCAN is typically 20 to 30% too narrow, by our tests."], "structure": {"cell": {"a": 6.988, "b": 6.335, "c": 7.046}, "sites": [["Na", "4c", 0, 0.1545, 0.25], ["Ga", "4c", 0, 0.6572, 0.25], ["H", "8f", 0, 0.1924, 0.5709], ["H", "8g", 0.183, 0.51, 0.25]], "relaxed_in": "r²SCAN", "starting_structure": "a measured one from the Crystallography Open Database"}, "values": {"refractive_index_at_long_wavelengths": 1.67, "electronic_permittivity": 2.78, "refractive_index_at_589_nm": 1.7, "refractive_index_at_589_nm_by_polarisation": {"along a": 1.7, "along b": 1.72, "along c": 1.68}, "birefringence_at_long_wavelengths": 0.038, "birefringence_at_589_nm": 0.042, "abbe_number": 29, "onset_of_direct_absorption_at_1_per_μm_eV": 6.22, "onset_above_band_gap_eV": 0.29, "onset_of_direct_absorption_at_10_per_μm_eV": 6.5, "direct_absorption_at_589_nm_per_μm": 0, "efficiency_of_an_ideal_solar_cell_0.5_μm_thick_by_direct_absorption_percent": 0.0}, "ground_state": {"method": "r²SCAN", "program": "dft", "energy_above_hull_meV_per_atom": 0, "magnetic_order": "none"}, "notes_on_the_results": {"notes": ["Every transition is moved up by 0.67 eV, which makes the least direct gap 6.22 eV, as in HSE06. The band gap in HSE06 is 5.93 eV, and without phonons nothing is absorbed between the two.", "The transition across r²SCAN's least direct gap, at a point near k = (0.09, 0, 0), is allowed: its Kane energy 2|p|²/m is 1.61 eV, as a mean over polarisations (0.00 along a, 0.00 along b and 4.8 along c).", "Some polarisation reaches 1 per μm at 6.22 eV, and at 6.38 eV all of them do, a spread of 0.16 eV. By axis, it is first reached at 6.33 eV along a, 6.38 eV along b and 6.22 eV along c.", "Up to 13 eV, the mean ε₂, smoothed, has a peak of 7.3 at 8.0 eV.", "The onsets share the error of HSE06's gap. In our tests on crystals other than halides to which it gave 4 to 6 eV, HSE06 missed 14 measured band gaps by 0.4 eV on average, nearly always too narrow, and 28 edges of absorption by as much, either way."]}, "run_times": {"this_property": ["HSE06 single point with band energies (12 atoms, 32 k-points, bands at 2 k-points): 9 s on 16 vCPUs (AMD EPYC).", "r²SCAN single point with independent-particle optics, 2 runs (12 atoms, 108 k-points): 7 s (1 k-point for the optics, 25 empty bands) and 65 s (38 empty bands) on 4 vCPUs (AMD EPYC).", "Together these used 7.2 vCPU-minutes."]}}